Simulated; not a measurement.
{"formula": "RbMg(CO3)F", "space_group": "P-62m", "property": "phonon spectrum", "method": {"name": "harmonic phonons by finite displacements in r²SCAN", "program": "The DFT code for the forces and phonopy 4.13 for the interpolation, with our own scripts for the force constants and sums", "known_error": "In our tests of r²SCAN on insulators without moments, the highest optical frequency at Γ, without any longitudinal shift, was typically 1.3% from the measured one (91 crystals) and the entropy at 298 K 1.2% (62), with nine in ten within about 6 and 4%, but one soft polar mode was 30% too low."}, "notes": ["The force constants are from frozen waves at 6 distinct wavevectors, on a superlattice that is at least 15 Å across.", "The LO–TO splitting is from Born charges and ε∞ found by perturbation theory with r²SCAN.", "The optical frequencies at Γ are without the shift of the longitudinal modes.", "The sums over the modes are given whether or not the crystal survives to each temperature, and leave out anharmonicity and thermal expansion.", "An instability between the calculated wavevectors could be missed, as could a weak one to a uniform strain.", "The Debye temperature is that of a Debye spectrum with the same mean frequency, and can lie far from the usual one, which rests on the sound waves.", "The dispersion's lines are in the reciprocal axes of the conventional cell, and run from Γ up to the wave that doubles the primitive cell. A point with * is interpolated, which is least sure for the lowest branches, and can make a real mode imaginary. At ζ = 0 the longitudinal modes have their shift for that direction.", "The remaining notes are on the crystal's structure and ground state.", "The gap in r²SCAN is typically 20 to 30% too narrow, by our tests."], "values": {"has_imaginary_modes": false, "highest_frequency_cm-1": 1582, "optical_frequencies_at_gamma_cm-1": [39, 78, 78, 80, 83, 85, 85, 87, 87, 96, 109, 109, 109, 136, 136, 141, 141, 156, 157, 168, 197, 199, 199, 216, 216, 237, 247, 247, 254, 254, 260, 260, 277, 338, 338, 348, 350, 350, 400, 502, 502, 502, 707, 707, 712, 712, 737, 737, 827, 830, 830, 1088, 1162, 1164, 1473, 1473, 1524, 1524, 1550, 1550], "highest_longitudinal_frequency_at_gamma_cm-1": 1582, "frequencies_at_zone_boundary_cm-1": {"A": [36, 60, 62, 63, 63, 71, 71, 87, 87, 90, 98, 98, 99, 102, 113, 113, 115, 126, 126, 187, 193, 193, 205, 205, 225, 225, 233, 233, 234, 249, 260, 285, 285, 327, 335, 335, 349, 349, 369, 416, 416, 426, 435, 435, 455, 706, 706, 707, 707, 735, 735, 839, 840, 841, 1087, 1161, 1162, 1459, 1459, 1489, 1489, 1515, 1515], "M": [44, 55, 56, 57, 63, 67, 71, 78, 87, 89, 91, 94, 98, 107, 109, 113, 119, 142, 148, 150, 161, 164, 165, 188, 200, 202, 210, 222, 226, 236, 236, 240, 260, 260, 269, 278, 337, 342, 348, 375, 410, 425, 502, 502, 502, 707, 709, 711, 713, 737, 737, 827, 830, 830, 1088, 1162, 1163, 1475, 1497, 1501, 1566, 1569, 1577], "L": [58, 58, 59, 62, 65, 71, 73, 82, 83, 86, 89, 96, 98, 101, 103, 116, 119, 154, 155, 168, 182, 189, 202, 203, 204, 236, 236, 237, 241, 254, 258, 277, 280, 334, 335, 335, 346, 348, 366, 418, 420, 422, 437, 444, 451, 706, 706, 707, 708, 735, 735, 839, 840, 840, 1087, 1161, 1162, 1462, 1474, 1476, 1496, 1508, 1515]}, "dispersion_cm-1": {"(ζ, 0, 0)": {"ζ = 0": [0, 0, 0, 39, 78, 78, 80, 83, 85, 86, 87, 87, 96, 109, 109, 132, 136, 136, 141, 141, 156, 157, 168, 197, 199, 199, 216, 221, 237, 247, 247, 254, 254, 260, 260, 277, 338, 340, 348, 351, 400, 443, 502, 502, 502, 707, 707, 712, 712, 737, 737, 827, 830, 830, 1088, 1162, 1164, 1473, 1513, 1524, 1550, 1550, 1582], "ζ = 1/4*": [25, 34, 44, 63, 70, 73, 76, 77, 83, 88, 89, 93, 94, 109, 109, 121, 128, 139, 142, 143, 154, 167, 168, 189, 199, 200, 217, 222, 230, 237, 239, 250, 260, 260, 263, 280, 337, 340, 349, 363, 404, 436, 502, 502, 502, 707, 707, 712, 713, 737, 738, 827, 830, 830, 1088, 1162, 1163, 1474, 1503, 1511, 1560, 1561, 1580], "ζ = 1/2": [44, 55, 56, 57, 63, 67, 71, 78, 87, 89, 91, 94, 98, 107, 109, 113, 119, 142, 148, 150, 161, 164, 165, 188, 200, 202, 210, 222, 226, 236, 236, 240, 260, 260, 269, 278, 337, 342, 348, 375, 410, 425, 502, 502, 502, 707, 709, 711, 713, 737, 737, 827, 830, 830, 1088, 1162, 1163, 1475, 1497, 1501, 1566, 1569, 1577]}, "(ζ, ζ, 0)": {"ζ = 0": [0, 0, 0, 39, 78, 78, 80, 83, 85, 86, 87, 87, 96, 109, 109, 132, 136, 136, 141, 141, 156, 157, 168, 197, 199, 199, 216, 221, 237, 247, 247, 254, 254, 260, 260, 277, 338, 340, 348, 351, 400, 443, 502, 502, 502, 707, 707, 712, 712, 737, 737, 827, 830, 830, 1088, 1162, 1164, 1473, 1513, 1524, 1550, 1550, 1582], "ζ = 1/3*": [42, 42, 49, 60, 60, 63, 78, 78, 89, 91, 91, 96, 102, 103, 103, 115, 115, 143, 149, 149, 164, 171, 178, 178, 201, 201, 201, 224, 224, 236, 247, 247, 248, 260, 260, 278, 338, 346, 346, 393, 393, 425, 502, 502, 502, 707, 709, 709, 714, 737, 737, 827, 830, 830, 1088, 1163, 1163, 1476, 1497, 1497, 1571, 1571, 1575], "ζ = 1/2": [44, 55, 56, 57, 63, 67, 71, 78, 87, 89, 91, 94, 98, 107, 109, 113, 119, 142, 148, 150, 161, 164, 165, 188, 200, 202, 210, 222, 226, 236, 236, 240, 260, 260, 269, 278, 337, 342, 348, 375, 410, 425, 502, 502, 502, 707, 709, 711, 713, 737, 737, 827, 830, 830, 1088, 1162, 1163, 1475, 1497, 1501, 1566, 1569, 1577]}, "(0, 0, ζ)": {"ζ = 0": [0, 0, 0, 39, 78, 78, 80, 83, 85, 85, 87, 87, 96, 109, 109, 130, 136, 136, 141, 141, 156, 157, 170, 197, 199, 199, 216, 216, 247, 247, 254, 254, 260, 260, 273, 277, 338, 338, 348, 351, 351, 400, 502, 502, 557, 707, 707, 712, 712, 737, 737, 828, 830, 837, 1088, 1162, 1164, 1473, 1473, 1524, 1524, 1550, 1550], "ζ = 1/4": [37, 52, 52, 76, 77, 79, 79, 83, 83, 86, 91, 91, 95, 105, 105, 113, 125, 137, 137, 169, 169, 171, 205, 212, 212, 224, 224, 231, 238, 238, 268, 268, 272, 315, 315, 319, 337, 337, 338, 350, 350, 384, 487, 487, 530, 707, 707, 709, 709, 736, 736, 834, 834, 839, 1087, 1161, 1163, 1466, 1466, 1505, 1505, 1532, 1532], "ζ = 1/2": [36, 60, 62, 63, 63, 71, 71, 87, 87, 90, 98, 98, 99, 102, 113, 113, 115, 126, 126, 187, 193, 193, 205, 205, 225, 225, 233, 233, 234, 249, 260, 285, 285, 327, 335, 335, 349, 349, 369, 416, 416, 426, 435, 435, 455, 706, 706, 707, 707, 735, 735, 839, 840, 841, 1087, 1161, 1162, 1459, 1459, 1489, 1489, 1515, 1515]}}, "density_of_states": {"bin_width_cm-1": 100, "percent_of_modes": [21, 16, 17, 11, 4, 2, 0, 10, 5, 0, 2, 3, 0, 0, 5, 5]}, "mean_frequency_cm-1": 454, "mean_frequency_by_element_cm-1": {"Rb": 86, "Mg": 335, "C": 1020, "O": 491, "F": 263}, "debye_temperature_of_the_mean_frequency_K": 871, "widest_gap_cm-1": 295, "branch_groups": [{"branches": 45, "range_cm-1": [0, 557], "kinetic_energy_percent": {"O": 36, "F": 20, "Rb": 20, "Mg": 20}}, {"branches": 4, "range_cm-1": [706, 714], "kinetic_energy_percent": {"O": 86, "C": 12}}, {"branches": 2, "range_cm-1": [735, 738], "kinetic_energy_percent": {"O": 93}}, {"branches": 3, "range_cm-1": [827, 841], "kinetic_energy_percent": {"C": 79, "O": 20}}, {"branches": 1, "range_cm-1": [1087, 1088], "kinetic_energy_percent": {"O": 100}}, {"branches": 2, "range_cm-1": [1161, 1164], "kinetic_energy_percent": {"O": 99}}, {"branches": 6, "range_cm-1": [1459, 1582], "kinetic_energy_percent": {"C": 71, "O": 29}}], "zero_point_energy_meV_per_atom": 84.4, "vibrational_free_energy_meV_per_atom": {"50 K": 84, "100 K": 81, "200 K": 69, "298 K": 49, "600 K": -46, "1000 K": -224}, "vibrational_entropy_J_per_K_mol_atoms": {"50 K": 2.7, "100 K": 7.8, "200 K": 16.4, "298 K": 22.9, "600 K": 36.6, "1000 K": 48.2}, "isochoric_heat_capacity_J_per_K_mol_atoms": {"50 K": 5.0, "100 K": 9.8, "200 K": 14.9, "298 K": 17.6, "600 K": 21.6, "1000 K": 23.5}, "isochoric_specific_heat_at_298_K_J_per_g_K": 0.652, "mean_on_site_force_constant_N_per_m": {"Rb": 41, "Mg": 181, "C": 922, "O": 405, "F": 100}, "rms_displacement_along_one_axis_at_298_K_Å": {"Rb": 0.12, "Mg": 0.086, "C": 0.09, "O": 0.156, "F": 0.131}, "rms_displacement_along_one_axis_at_0_K_Å": {"Rb": 0.05, "Mg": 0.051, "C": 0.053, "O": 0.073, "F": 0.069}, "rms_displacement_by_axis_at_298_K_Å": {"Rb": {"c": 0.113, "perpendicular to c": 0.123}, "Mg": {"c": 0.086, "perpendicular to c": 0.085}, "C": {"c": 0.103, "perpendicular to c": 0.083}, "O": {"c": 0.165, "perpendicular to c": 0.152}, "F": {"c": 0.086, "perpendicular to c": 0.149}}}, "structure": {"cell": {"a": 9.017, "c": 3.934}, "sites": [["Rb", "3f", 0.3846, 0, 0], ["Mg", "3g", 0.7211, 0, 0.5], ["C", "1b", 0, 0, 0.5], ["C", "2d", "1/3", "2/3", 0.5], ["O", "3g", 0.1425, 0, 0.5], ["O", "6k", 0.2012, 0.6849, 0.5], ["F", "3f", 0.7233, 0, 0]], "relaxed_in": "r²SCAN", "starting_structure": "a measured one from the Crystallography Open Database"}, "ground_state": {"method": "r²SCAN", "program": "dft", "energy_above_hull_meV_per_atom": 0, "magnetic_order": "none"}, "notes_on_the_results": {"notes": ["The zone's boundary is listed only where a wave doubles the cell. The softest mode there has 100% of its kinetic energy on O, and moves the atoms mostly perpendicular to c. O moves furthest."]}, "run_times": {"this_property": ["r²SCAN single point (21 atoms, 96 k-points): 33 s on 4 vCPUs (Intel Xeon).", "r²SCAN single point, 88 runs: from 9 s (21 atoms, 96 k-points) to 1.7 min (84 atoms, 24 k-points) on 16 vCPUs, summing to 55 min.", "r²SCAN DFPT permittivity and Born charges with their ground state (21 atoms, 54 k-points, further k-points of its own for the field's response): 14 s on 16 vCPUs (AMD EPYC).", "phonopy, phonon spectrum and thermal properties from given force constants (21 atoms): 7 s on 4 vCPUs (AMD EPYC).", "phonopy, phonon density of states from given force constants (21 atoms): 4 s on 4 vCPUs (AMD EPYC).", "phonopy, phonon dispersion from given force constants (21 atoms): 2 s on 4 vCPUs (AMD EPYC).", "Together these used 15 vCPU-hours."]}}